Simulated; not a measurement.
{"formula": "C6H4Br2O2S", "space_group": "Cc", "property": "relaxed structure and formation energy", "method": {"name": "r²SCAN+rVV10", "program": "dft", "known_error": "On molecular and organic crystals with hydrogen in our tests, none with a Hubbard U, it put 14 formation energies 0.1 eV per atom below their measured enthalpies, and made volumes 5% too small, on average. Its competing phases and elements may have used any of our builds. Put on one zero, their energies agreed within 0.13 meV per atom in nine of ten, but about one magnetic run in fifty ended in another state."}, "notes": ["The hull is built from a list of measured and predicted phases of these elements, in the same method. Most of those were relaxed by a learned potential and then loosely by DFT, which in a few left the potential's cell as it was.", "The formation energy leaves out zero-point energy, which matters with so much hydrogen.", "The cohesive energy is relative to free atoms, and not to free molecules.", "An organic compound can lie far above the hull and still keep, since its bonds change only over high barriers.", "The groups are judged by their atoms' distances, and leave out bonds to metals.", "A label such as C1 counts that element's sites, in the structure's order.", "The formation energy is relative to graphite, H₂ molecules, O₂ molecules, orthorhombic S₈ and solid Br₂.", "Our list of phases has no other structure of this formula, so none was compared.", "In a crystal of molecules, the gap in r²SCAN+rVV10 was typically 35 to 45% narrower than by G₀W₀ in our tests."], "values": {"formation_energy_eV_per_atom": -0.108, "energy_above_hull_meV_per_atom": 357, "cohesive_energy_eV_per_atom": 4.6, "band_gap_eV": 3.15, "gap_is_direct": false, "least_direct_gap_eV": 3.25, "density_g_per_cm3": 2.5, "volume_Å3_per_atom": 13.31, "magnetic_order": "none", "covalent_groups_of_non_metals_per_formula_unit": {"C6H4Br2O2S": 1}, "dimensions_of_bonding": 0, "is_polar": true, "nearest_neighbours_Å": {"C–H": 1.09, "C–O": 1.35, "C–C": 1.37, "C–S": 1.72, "C–Br": 1.87}, "neighbours": {"C1, C2, C11 and C12": "1 C at 1.37 Å, 1 S at 1.72 Å and 1 Br at 1.87 Å", "C3, C4, C9 and C10": "1 O at 1.35 Å and 2 C at 1.37 to 1.43 Å", "C5, C6, C7 and C8": "2 H at 1.09 to 1.10 Å (109 to 110° apart), 1 O at 1.45 Å and 1 C at 1.50 Å (O–C–C 110 to 111°)", "H1, H2, H3, H4, H5, H6, H7 and H8": "1 C at 1.09 to 1.10 Å", "O1, O2, O3 and O4": "2 C at 1.35 to 1.45 Å (111 to 113° apart)", "S1 and S2": "2 C at 1.72 Å (91° apart)", "Br1, Br2, Br3 and Br4": "1 C at 1.87 Å"}, "lowest_mixture_of_other_formulas": [{"formula": "(H3O)Br", "space_group": "R3m", "share_of_atoms": 0.444, "formation_energy_eV_per_atom": -0.827, "structure_is_from": "the Materials Project"}, {"formula": "C", "share_of_atoms": 0.378}, {"formula": "S2Br2", "space_group": "Aea2", "share_of_atoms": 0.089, "formation_energy_eV_per_atom": -0.05, "structure_is_from": "the Materials Project"}, {"formula": "CO2", "space_group": "Pa-3", "share_of_atoms": 0.067, "formation_energy_eV_per_atom": -1.384, "structure_is_from": "the Materials Project"}, {"formula": "S", "share_of_atoms": 0.022}], "energy_above_that_mixture_meV_per_atom": 357}, "measured": ["The calculation began from the structure of COD 4510187 (doi:10.1021/cg401513n).", "Measured: volume 13.72 Å³/atom (100 K, diffraction)."], "structure": {"cell": {"a": 24.997, "b": 4.95, "c": 15.543, "beta": 123.88}, "sites": [["C", "4a", 0, -0.006, 0], ["C", "4a", 0.0039, 0.2943, 0.3747], ["C", "4a", 0.0537, 0.0414, 0.9994], ["C", "4a", 0.0563, 0.1273, 0.4273], ["C", "4a", 0.1326, 0.3344, 0.7312], ["C", "4a", 0.1455, 0.2639, 0.0324], ["C", "4a", 0.1499, 0.3998, 0.2873], ["C", "4a", 0.1624, -0.0012, 0.5043], ["C", "4a", 0.2406, 0.2267, 0.8362], ["C", "4a", 0.2454, 0.3975, 0.9143], ["C", "4a", 0.2949, 0.0751, 0.8727], ["C", "4a", 0.3031, 0.3681, 0.0076], ["H", "4a", 0.0958, 0.3624, 0.6492], ["H", "4a", 0.1083, 0.3103, 0.2814], ["H", "4a", 0.1157, 0.19, 0.7646], ["H", "4a", 0.1246, 0.405, 0.9673], ["H", "4a", 0.1692, 0.2609, 0.2564], ["H", "4a", 0.1826, 0.1423, 0.5686], ["H", "4a", 0.188, 0.3538, 0.1001], ["H", "4a", 0.1965, 0.0323, 0.9827], ["O", "4a", 0.1002, 0.2211, 0.0611], ["O", "4a", 0.1054, 0.1159, 0.4145], ["O", "4a", 0.1881, 0.2217, 0.7375], ["O", "4a", 0.1974, 0.4371, 0.397], ["S", "4a", 0.3522, 0.1359, 0.0018], ["S", "4a", 0.4511, 0.2501, 0.9116], ["Br", "4a", 0.3094, 0.1633, 0.2944], ["Br", "4a", 0.3287, 0.4484, 0.6299], ["Br", "4a", 0.4824, 0.3454, 0.5902], ["Br", "4a", 0.4875, 0.0491, 0.2741]], "relaxed_in": "r²SCAN+rVV10", "before_relaxation": {"source": "a measured one from the Crystallography Open Database", "space_group": "Cc", "cell": {"a": 25.335, "b": 5.026, "c": 15.713, "beta": 123.92}, "sites": [["C", "4a", 0, 0.0019, 0], ["C", "4a", 0.0022, 0.2812, 0.3746], ["C", "4a", 0.0524, 0.042, 0.9996], ["C", "4a", 0.0541, 0.1259, 0.4271], ["C", "4a", 0.1338, 0.3316, 0.7332], ["C", "4a", 0.1447, 0.2507, 0.0336], ["C", "4a", 0.1512, 0.4069, 0.2908], ["C", "4a", 0.1597, 0.0075, 0.504], ["C", "4a", 0.2414, 0.2286, 0.8386], ["C", "4a", 0.246, 0.3927, 0.9168], ["C", "4a", 0.2941, 0.0822, 0.8744], ["C", "4a", 0.3018, 0.3628, 0.0068], ["H", "4a", 0.0991, 0.3603, 0.6604], ["H", "4a", 0.1125, 0.3251, 0.2806], ["H", "4a", 0.1187, 0.2042, 0.7631], ["H", "4a", 0.127, 0.3767, 0.9754], ["H", "4a", 0.1684, 0.2837, 0.2628], ["H", "4a", 0.1773, 0.1343, 0.5619], ["H", "4a", 0.1844, 0.3287, 0.0923], ["H", "4a", 0.1923, 0.0223, 0.9889], ["O", "4a", 0.0999, 0.2157, 0.0612], ["O", "4a", 0.1031, 0.1192, 0.4148], ["O", "4a", 0.1892, 0.2235, 0.7399], ["O", "4a", 0.198, 0.4445, 0.3993], ["S", "4a", 0.351, 0.1384, 0.0026], ["S", "4a", 0.4502, 0.264, 0.9116], ["Br", "4a", 0.3094, 0.1531, 0.2979], ["Br", "4a", 0.327, 0.4573, 0.6291], ["Br", "4a", 0.4825, 0.3395, 0.5886], ["Br", "4a", 0.4851, 0.0365, 0.2757]]}}, "notes_on_the_results": {"notes": ["DFT reaches this structure both by itself and after a learned potential has taken the relaxation's first steps. No distortion of lower symmetry was looked for, except any that an order of spins or orbitals brings, so the crystal may be unstable against one.", "The strongest bonds, judged by their lengths, form separate C₆H₄O₂SBr₂ groups, and the shortest contact between those is H–O at 2.32 Å. Between atoms other than H it is O–O at 2.93 Å.", "No moments survive from a start with parallel spins.", "The band gap is indirect, from the zone-boundary point k = (0.5, 0.5, 0) to the zone-boundary point k = (1, 0, 0). The least direct gap lies at the zone-boundary point k = (1, 0, 0). Here k is in the reciprocal axes of the conventional cell."]}, "run_times": {"relaxation_and_ground_state": ["The learned potential PET-MAD, first guess at the structure, which DFT may not use (60 atoms): 30 s on 4 vCPUs (Intel Xeon).", "r²SCAN+rVV10 single point, 2 runs (60 atoms, 24 k-points, spin-polarised): 44 to 66 s each on 16 vCPUs (Intel Xeon).", "r²SCAN+rVV10 relaxation, 4 runs (60 atoms): from 22 s (12 k-points, 4 steps) to 2.1 min (24 k-points, 11 steps) on 16 vCPUs (Intel Xeon), summing to 4.1 min.", "r²SCAN+rVV10 single point with band energies, 3 runs (60 atoms, 24 k-points): from 36 s (bands at 25 k-points) to 66 s (bands at 15 k-points) on 16 vCPUs, summing to 2.8 min.", "Together these used 2.4 vCPU-hours."]}}